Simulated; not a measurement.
{"series": "Metals through monolayer 1H-WSe₂ with O in place of one Se of the upper face", "what_changes": "the metal", "about": "These values are gathered from the members' own records, and the series may have further members that aren't given here. A pair of members is compared in the methods that have both. The methods disagree on it if two put it in opposite orders, each by more than any stated margin, and it's otherwise too close to tell if one is within that margin. Signs are counted likewise. A percentage is null where the mean size is within the margin. Agreement between methods doesn't show that they're right.", "quantities": [{"quantity": "the barrier for one neutral atom to pass through, from where it lands on the upper face (0 where it falls into the opening; a low one can hide a deep trap, as it leaves out the energy to get away), in eV", "methods_and_checks": ["Plane-wave PAW DFT in our DFT code, on a neutral, free-standing sheet. r²SCAN+rVV10 (in TaS₂ and NbS₂, rev-vdW-DF2) relaxed the minima and paths, which the learned potential PET-MAD-S 1.6 proposed, and the other functionals are single points at its structures. The barriers are unchecked, as we found no measured one for a metal's passage through a known opening. Against related measurements, mostly on supported sheets or bulk crystals, r²SCAN+rVV10 missed two of our marks. Taking a top under the free atom's energy plus 0.3 eV as passable, it gave 4 of 5 reported outcomes (3 of them inferred with DFT's help), but not the only one that was blocked, Au at bilayer silica. For K on graphene it gave a binding 46% (0.46 eV) stronger, and a height just over 7% lower, than those on graphite, against marks of 25% and 7%. It met our marks on 6 bond lengths in graphene's holes (1.2% off on average; 4 are EXAFS fits of N-doped carbon powders) and on adatoms' sites and magnetism (5 of 6 right, but not Co's site). The search can miss a lower path or minimum. A second one, with other random starts and twice the effort, moved 5 of 58 random cases' barriers by over 0.1 eV: one down by 0.4 eV (53%), and four up by 8 to 14%. Another learned potential led DFT to a barrier over 0.1 eV lower in 2 of 27 (by 4 to 5%), and to such a deeper minimum in 1 of 28 (by 7% of its binding). Cells about twice as large moved 10 barriers by 0.05 eV on average (1.5% of their mean, but 45% of the smallest), and their binding energies by up to 7%, though the cases that depend most on the k-mesh weren't among them. In 4 cases VASP, on the same structures, differed by up to 0.02 eV in the barrier (at most 8%) and up to 0.13 eV in the binding energy (29% of that one)."], "members": [{"member": "Li", "r²SCAN+rVV10": 3.99, "HSE06+rVV10": 3.83, "rev-vdW-DF2": 4.06, "RPBE": 3.89}, {"member": "Na", "r²SCAN+rVV10": 5.77, "HSE06+rVV10": 5.66, "rev-vdW-DF2": 5.68, "RPBE": 5.66}, {"member": "Mg", "r²SCAN+rVV10": 4.42, "HSE06+rVV10": 4.63, "rev-vdW-DF2": 4.67, "RPBE": 4.54}, {"member": "Al", "r²SCAN+rVV10": 3.08, "HSE06+rVV10": 3.05, "rev-vdW-DF2": 3.34, "RPBE": 3.16}, {"member": "K", "r²SCAN+rVV10": 8.09, "HSE06+rVV10": 7.81, "rev-vdW-DF2": 7.9, "RPBE": 8.24}, {"member": "Ca", "note": "In r²SCAN+rVV10 the cell's moment is 2 μB at the upper landing and 0 at the top, so the barrier assumes that the spin changes freely on the way.", "r²SCAN+rVV10": 4.59, "HSE06+rVV10": 4.5, "rev-vdW-DF2": 4.68, "RPBE": 4.49}, {"member": "Sc", "r²SCAN+rVV10": 2.98, "HSE06+rVV10": 2.9, "rev-vdW-DF2": 3.08, "RPBE": 3.13}, {"member": "Ti", "note": "A trap lies on the path, out of which the atom has to climb about 3.0 eV in r²SCAN+rVV10, more than the barrier from above. On the way from below the atom meets a trap, out of which it has to climb about 2.1 eV in r²SCAN+rVV10, more than the barrier from that side. In r²SCAN+rVV10 the cell's moment is 2 μB at the upper landing and 0 at the top, so the barrier assumes that the spin changes freely on the way.", "r²SCAN+rVV10": 2.15, "HSE06+rVV10": 2.2, "rev-vdW-DF2": 2.05, "RPBE": 2.28}, {"member": "V", "note": "On the way from below the atom meets a trap, out of which it has to climb about 2.0 eV in r²SCAN+rVV10, more than the barrier from that side. In r²SCAN+rVV10 the cell's moment is 5 μB at the upper landing and 1 at the top, so the barrier assumes that the spin changes freely on the way. The path crosses the sheet about 3.4 Å from the defect's middle, and so beside the opening.", "r²SCAN+rVV10": 1.83, "HSE06+rVV10": 2.08, "rev-vdW-DF2": 1.27, "RPBE": 1.31}, {"member": "Cr", "note": "In r²SCAN+rVV10 the cell's moment is 6 μB at the upper landing and 0 at the top, so the barrier assumes that the spin changes freely on the way.", "r²SCAN+rVV10": 2.43, "HSE06+rVV10": 2.96, "rev-vdW-DF2": 1.71}, {"member": "Mn", "note": "In r²SCAN+rVV10 the cell's moment is 5 μB at the upper landing and 3 at the top, so the barrier assumes that the spin changes freely on the way.", "r²SCAN+rVV10": 1.98, "HSE06+rVV10": 2.63, "rev-vdW-DF2": 1.33, "RPBE": 1.72}, {"member": "Fe", "note": "In r²SCAN+rVV10 the cell's moment is 4 μB at the upper landing and 2 at the top, so the barrier assumes that the spin changes freely on the way.", "r²SCAN+rVV10": 1.4, "HSE06+rVV10": 1.82, "rev-vdW-DF2": 0.98, "RPBE": 1.33}, {"member": "Co", "note": "In r²SCAN+rVV10 the cell's moment is 3 μB at the upper landing and 1 at the top, so the barrier assumes that the spin changes freely on the way.", "r²SCAN+rVV10": 1.57, "HSE06+rVV10": 2.04, "rev-vdW-DF2": 1.16, "RPBE": 1.48}, {"member": "Ni", "r²SCAN+rVV10": 1.96, "HSE06+rVV10": 2.03, "rev-vdW-DF2": 2.02, "RPBE": 2.23}, {"member": "Cu", "r²SCAN+rVV10": 2.46, "HSE06+rVV10": 2.68, "rev-vdW-DF2": 2.63, "RPBE": 2.75}, {"member": "Zn", "r²SCAN+rVV10": 4.09, "HSE06+rVV10": 4.12, "rev-vdW-DF2": 4.56, "RPBE": 4.79}, {"member": "Ga", "r²SCAN+rVV10": 3.85, "HSE06+rVV10": 3.8, "rev-vdW-DF2": 3.96, "RPBE": 3.95}, {"member": "Nb", "note": "A trap lies on the path, out of which the atom has to climb about 3.4 eV in r²SCAN+rVV10, more than the barrier from above. On the way from below the atom meets a trap, out of which it has to climb about 2.4 eV in r²SCAN+rVV10, more than the barrier from that side. The highest hop stays outside the sheet, on one face, so the crossing itself is easier than the barrier. In r²SCAN+rVV10 the cell's moment is 3 μB at the upper landing and 1 at the top, so the barrier assumes that the spin changes freely on the way.", "r²SCAN+rVV10": 1.1, "HSE06+rVV10": 1.2, "rev-vdW-DF2": 0.78, "RPBE": 0.72}, {"member": "Mo", "note": "In r²SCAN+rVV10 the cell's moment is 6 μB at the upper landing and 2 at the top, so the barrier assumes that the spin changes freely on the way.", "r²SCAN+rVV10": 0.99, "HSE06+rVV10": 1.05, "rev-vdW-DF2": 0.31, "RPBE": 0.6}, {"member": "Ru", "note": "A trap lies on the path, out of which the atom has to climb about 2.0 eV in r²SCAN+rVV10, more than the barrier from above. In r²SCAN+rVV10 the cell's moment is 2 μB at the upper landing and 0 at the top, so the barrier assumes that the spin changes freely on the way.", "r²SCAN+rVV10": 1.38, "HSE06+rVV10": 1.4, "rev-vdW-DF2": 1.08, "RPBE": 1.5}, {"member": "Pd", "r²SCAN+rVV10": 3.44, "HSE06+rVV10": 3.47, "rev-vdW-DF2": 3.4, "RPBE": 3.81}, {"member": "Ag", "r²SCAN+rVV10": 4.41, "HSE06+rVV10": 4.28, "rev-vdW-DF2": 4.59, "RPBE": 5.08}, {"member": "Cd", "r²SCAN+rVV10": 5.71, "HSE06+rVV10": 5.53, "rev-vdW-DF2": 6.06, "RPBE": 6.26}, {"member": "In", "r²SCAN+rVV10": 5.74, "HSE06+rVV10": 5.52, "rev-vdW-DF2": 5.83, "RPBE": 5.96}, {"member": "Sn", "note": "In r²SCAN+rVV10 the cell's moment is 2 μB at the upper landing and 0 at the top, so the barrier assumes that the spin changes freely on the way.", "r²SCAN+rVV10": 4.96, "HSE06+rVV10": 4.6, "rev-vdW-DF2": 5.01, "RPBE": 5.23}, {"member": "Sb", "note": "In r²SCAN+rVV10 the cell's moment is 3 μB at the upper landing and 1 at the top, so the barrier assumes that the spin changes freely on the way.", "r²SCAN+rVV10": 5.31, "HSE06+rVV10": 4.91, "rev-vdW-DF2": 5.04, "RPBE": 5.49}, {"member": "Cs", "r²SCAN+rVV10": 10.92, "HSE06+rVV10": 10.2, "rev-vdW-DF2": 10.58, "RPBE": 11.1}, {"member": "Hf", "note": "A trap lies on the path, out of which the atom has to climb about 2.9 eV in r²SCAN+rVV10, more than the barrier from above. On the way from below the atom meets a trap, out of which it has to climb about 2.7 eV in r²SCAN+rVV10, more than the barrier from that side. The highest hop stays outside the sheet, on one face, so the crossing itself is easier than the barrier. The top is a crossing of two electronic states, and not a smooth saddle. Other functionals would put that crossing elsewhere, so their single points there are probably too low.", "r²SCAN+rVV10": 2.3, "HSE06+rVV10": 2.5, "rev-vdW-DF2": 2.21, "RPBE": 1.92}, {"member": "Ta", "note": "From below the atom can stop at a height of -3.6 Å, but a way that never rises more than 0.1 eV above that leads on to a minimum that is 0.54 eV lower, in r²SCAN+rVV10 on the coarser k-mesh. So that minimum is taken as the landing. A trap lies on the path, out of which the atom has to climb about 3.3 eV in r²SCAN+rVV10, more than the barrier from above. On the way from below the atom meets a trap, out of which it has to climb about 2.3 eV in r²SCAN+rVV10, more than the barrier from that side. The highest hop stays outside the sheet, on one face, so the crossing itself is easier than the barrier. In r²SCAN+rVV10 the cell's moment is 1 μB at the upper landing and 3 at the top, so the barrier assumes that the spin changes freely on the way.", "HSE06+rVV10": 2.14, "rev-vdW-DF2": 2.07, "RPBE": 1.69}, {"member": "W", "note": "A trap lies on the path, out of which the atom has to climb about 3.2 eV in r²SCAN+rVV10, more than the barrier from above. On the way from below the atom meets a trap, out of which it has to climb about 2.5 eV in r²SCAN+rVV10, more than the barrier from that side. A negative barrier means that those single points put the top's structure under the landing's, so that they show no barrier at that structure. In r²SCAN+rVV10 the cell's moment is 0 μB at the upper landing and 4 at the top, so the barrier assumes that the spin changes freely on the way. The top is a crossing of two electronic states, and not a smooth saddle. Other functionals would put that crossing elsewhere, so their single points there are probably too low.", "r²SCAN+rVV10": 1.42, "HSE06+rVV10": 1.42, "rev-vdW-DF2": 1.65, "RPBE": 1.23}, {"member": "Re", "note": "A trap lies on the path, out of which the atom has to climb about 1.4 eV in r²SCAN+rVV10, more than the barrier from above. A negative barrier means that those single points put the top's structure under the landing's, so that they show no barrier at that structure.", "r²SCAN+rVV10": 0.11, "HSE06+rVV10": -0.16, "rev-vdW-DF2": 0.25, "RPBE": 0.38}, {"member": "Ir", "note": "A trap lies on the path, out of which the atom has to climb about 2.0 eV in r²SCAN+rVV10, more than the barrier from above. On the way from below the atom meets a trap, out of which it has to climb about 1.7 eV in r²SCAN+rVV10, more than the barrier from that side. The program couldn't confirm that the top is a first-order saddle.", "r²SCAN+rVV10": 1.33, "HSE06+rVV10": 1.09, "rev-vdW-DF2": 1.42, "RPBE": 1.6}, {"member": "Pt", "r²SCAN+rVV10": 2.24, "HSE06+rVV10": 2.16, "rev-vdW-DF2": 2.39, "RPBE": 2.82}, {"member": "Au", "r²SCAN+rVV10": 4.07, "HSE06+rVV10": 3.88, "rev-vdW-DF2": 4.27, "RPBE": 4.86}, {"member": "Pb", "note": "In r²SCAN+rVV10 the cell's moment is 2 μB at the upper landing and 0 at the top, so the barrier assumes that the spin changes freely on the way.", "r²SCAN+rVV10": 5.93, "HSE06+rVV10": 5.55, "rev-vdW-DF2": 5.77, "RPBE": 6.0}, {"member": "Bi", "note": "In r²SCAN+rVV10 the cell's moment is 3 μB at the upper landing and 1 at the top, so the barrier assumes that the spin changes freely on the way.", "r²SCAN+rVV10": 6.29, "HSE06+rVV10": 5.77, "rev-vdW-DF2": 5.9, "RPBE": 6.47}]}, {"quantity": "the atom's binding energy in the deepest minimum that was found at the opening with the sheet's atoms in their places, from the free atom (positive where it binds), in eV", "methods_and_checks": ["Plane-wave PAW DFT in our DFT code, on a neutral, free-standing sheet. r²SCAN+rVV10 (in TaS₂ and NbS₂, rev-vdW-DF2) relaxed the minima and paths, which the learned potential PET-MAD-S 1.6 proposed, and the other functionals are single points at its structures. The barriers are unchecked, as we found no measured one for a metal's passage through a known opening. Against related measurements, mostly on supported sheets or bulk crystals, r²SCAN+rVV10 missed two of our marks. Taking a top under the free atom's energy plus 0.3 eV as passable, it gave 4 of 5 reported outcomes (3 of them inferred with DFT's help), but not the only one that was blocked, Au at bilayer silica. For K on graphene it gave a binding 46% (0.46 eV) stronger, and a height just over 7% lower, than those on graphite, against marks of 25% and 7%. It met our marks on 6 bond lengths in graphene's holes (1.2% off on average; 4 are EXAFS fits of N-doped carbon powders) and on adatoms' sites and magnetism (5 of 6 right, but not Co's site). The search can miss a lower path or minimum. A second one, with other random starts and twice the effort, moved 5 of 58 random cases' barriers by over 0.1 eV: one down by 0.4 eV (53%), and four up by 8 to 14%. Another learned potential led DFT to a barrier over 0.1 eV lower in 2 of 27 (by 4 to 5%), and to such a deeper minimum in 1 of 28 (by 7% of its binding). Cells about twice as large moved 10 barriers by 0.05 eV on average (1.5% of their mean, but 45% of the smallest), and their binding energies by up to 7%, though the cases that depend most on the k-mesh weren't among them. In 4 cases VASP, on the same structures, differed by up to 0.02 eV in the barrier (at most 8%) and up to 0.13 eV in the binding energy (29% of that one)."], "members": [{"member": "Li", "r²SCAN+rVV10": 1.72, "HSE06+rVV10": 1.7, "rev-vdW-DF2": 1.55, "RPBE": 1.16}, {"member": "Na", "r²SCAN+rVV10": 1.28, "HSE06+rVV10": 1.2, "rev-vdW-DF2": 0.96, "RPBE": 0.56}, {"member": "Mg", "r²SCAN+rVV10": 0.9, "HSE06+rVV10": 0.87, "rev-vdW-DF2": 0.79, "RPBE": 0.32}, {"member": "Al", "r²SCAN+rVV10": 1.8, "HSE06+rVV10": 1.9, "rev-vdW-DF2": 1.69, "RPBE": 1.0}, {"member": "K", "r²SCAN+rVV10": 1.79, "HSE06+rVV10": 1.7, "rev-vdW-DF2": 1.46, "RPBE": 0.93}, {"member": "Ca", "r²SCAN+rVV10": 1.96, "HSE06+rVV10": 1.7, "rev-vdW-DF2": 1.6, "RPBE": 0.85}, {"member": "Sc", "r²SCAN+rVV10": 3.06, "HSE06+rVV10": 2.93, "rev-vdW-DF2": 2.99, "RPBE": 2.19}, {"member": "Ti", "note": "In r²SCAN+rVV10 a minimum with an atom of the sheet out of its place lies 0.94 eV deeper.", "r²SCAN+rVV10": 2.74, "HSE06+rVV10": 2.71, "rev-vdW-DF2": 3.11, "RPBE": 2.3}, {"member": "V", "note": "In r²SCAN+rVV10 a minimum with an atom of the sheet out of its place lies 0.61 eV deeper. The path crosses the sheet about 3.4 Å from the defect's middle, and so beside the opening.", "r²SCAN+rVV10": 2.11, "HSE06+rVV10": 1.99, "rev-vdW-DF2": 2.34, "RPBE": 1.55}, {"member": "Cr", "r²SCAN+rVV10": 1.1, "HSE06+rVV10": 0.93, "rev-vdW-DF2": 1.1, "RPBE": 0.49}, {"member": "Mn", "r²SCAN+rVV10": 1.13, "HSE06+rVV10": 0.91, "rev-vdW-DF2": 0.99, "RPBE": 0.43}, {"member": "Fe", "r²SCAN+rVV10": 1.59, "HSE06+rVV10": 1.01, "rev-vdW-DF2": 1.47, "RPBE": 0.81}, {"member": "Co", "r²SCAN+rVV10": 1.82, "HSE06+rVV10": 0.81, "rev-vdW-DF2": 2.22, "RPBE": 1.19}, {"member": "Ni", "note": "In r²SCAN+rVV10 a minimum away from the opening lies 0.11 eV deeper.", "r²SCAN+rVV10": 2.59, "HSE06+rVV10": 1.77, "rev-vdW-DF2": 2.77, "RPBE": 2.02}, {"member": "Cu", "r²SCAN+rVV10": 1.32, "HSE06+rVV10": 0.92, "rev-vdW-DF2": 1.0, "RPBE": 0.37}, {"member": "Zn", "r²SCAN+rVV10": 0.39, "HSE06+rVV10": 0.38, "rev-vdW-DF2": 0.27, "RPBE": -0.22}, {"member": "Ga", "r²SCAN+rVV10": 1.36, "HSE06+rVV10": 1.41, "rev-vdW-DF2": 1.21, "RPBE": 0.48}, {"member": "Nb", "note": "In r²SCAN+rVV10 a minimum with an atom of the sheet out of its place lies 1.45 eV deeper. In its deepest minimum the guest has taken the site of one W, which it has pushed 1.9 Å away. That minimum still counts, as that atom keeps at least half of its bonds.", "r²SCAN+rVV10": 2.99, "HSE06+rVV10": 3.12, "rev-vdW-DF2": 3.53, "RPBE": 2.46}, {"member": "Mo", "note": "In r²SCAN+rVV10 a minimum with an atom of the sheet out of its place lies 0.81 eV deeper.", "r²SCAN+rVV10": 1.67, "HSE06+rVV10": 1.63, "rev-vdW-DF2": 2.49, "RPBE": 1.24}, {"member": "Ru", "note": "In r²SCAN+rVV10 a minimum with an atom of the sheet out of its place lies 0.09 eV deeper.", "r²SCAN+rVV10": 2.58, "HSE06+rVV10": 2.18, "rev-vdW-DF2": 3.1, "RPBE": 1.8}, {"member": "Pd", "r²SCAN+rVV10": 2.27, "HSE06+rVV10": 1.88, "rev-vdW-DF2": 1.97, "RPBE": 1.19}, {"member": "Ag", "r²SCAN+rVV10": 0.8, "HSE06+rVV10": 0.66, "rev-vdW-DF2": 0.61, "RPBE": -0.01}, {"member": "Cd", "r²SCAN+rVV10": 0.45, "HSE06+rVV10": 0.43, "rev-vdW-DF2": 0.3, "RPBE": -0.23}, {"member": "In", "r²SCAN+rVV10": 1.33, "HSE06+rVV10": 1.37, "rev-vdW-DF2": 1.15, "RPBE": 0.36}, {"member": "Sn", "r²SCAN+rVV10": 1.15, "HSE06+rVV10": 1.16, "rev-vdW-DF2": 1.16, "RPBE": 0.39}, {"member": "Sb", "r²SCAN+rVV10": 0.39, "HSE06+rVV10": 0.45, "rev-vdW-DF2": 0.43, "RPBE": -0.12}, {"member": "Cs", "r²SCAN+rVV10": 2.08, "HSE06+rVV10": 2.03, "rev-vdW-DF2": 1.72, "RPBE": 1.04}, {"member": "Hf", "note": "In r²SCAN+rVV10 a minimum with an atom of the sheet out of its place lies 1.2 eV deeper. The top is a crossing of two electronic states, and not a smooth saddle. Other functionals would put that crossing elsewhere, so their single points there are probably too low.", "r²SCAN+rVV10": 3.78, "HSE06+rVV10": 3.87, "rev-vdW-DF2": 3.61, "RPBE": 2.67}, {"member": "Ta", "note": "In r²SCAN+rVV10 a minimum with an atom of the sheet out of its place lies 1.82 eV deeper.", "r²SCAN+rVV10": 3.87, "HSE06+rVV10": 3.91, "rev-vdW-DF2": 3.93, "RPBE": 2.94}, {"member": "W", "note": "In r²SCAN+rVV10 a minimum with an atom of the sheet out of its place lies 1.48 eV deeper. The top is a crossing of two electronic states, and not a smooth saddle. Other functionals would put that crossing elsewhere, so their single points there are probably too low.", "r²SCAN+rVV10": 3.32, "HSE06+rVV10": 3.34, "rev-vdW-DF2": 3.85, "RPBE": 2.59}, {"member": "Re", "note": "In r²SCAN+rVV10 a minimum with an atom of the sheet out of its place lies 0.38 eV deeper.", "r²SCAN+rVV10": 2.64, "HSE06+rVV10": 2.38, "rev-vdW-DF2": 2.91, "RPBE": 1.73}, {"member": "Ir", "note": "The program couldn't confirm that the top is a first-order saddle.", "r²SCAN+rVV10": 3.03, "HSE06+rVV10": 2.95, "rev-vdW-DF2": 3.23, "RPBE": 1.91}, {"member": "Pt", "r²SCAN+rVV10": 2.7, "HSE06+rVV10": 2.57, "rev-vdW-DF2": 2.68, "RPBE": 1.77}, {"member": "Au", "r²SCAN+rVV10": 0.94, "HSE06+rVV10": 0.77, "rev-vdW-DF2": 0.82, "RPBE": 0.27}, {"member": "Pb", "r²SCAN+rVV10": 1.09, "HSE06+rVV10": 1.11, "rev-vdW-DF2": 1.11, "RPBE": 0.35}, {"member": "Bi", "r²SCAN+rVV10": 0.44, "HSE06+rVV10": 0.5, "rev-vdW-DF2": 0.47, "RPBE": -0.09}], "agreement": {"margin": 0.1, "all methods": {"on_each_member's_sign": {"agree": 31, "disagree": 3}, "on_each_pair's_order": {"agree": 505, "disagree": 56, "too_close_to_tell": 69}}, "HSE06+rVV10 against r²SCAN+rVV10": {"on_each_member's_sign": {"agree": 36, "disagree": 0}, "on_each_pair's_order": {"agree": 546, "disagree": 22, "too_close_to_tell": 62}, "mean_difference": -0.14, "mean_absolute_difference_as_percent_of_the_mean_size": 9.5, "mean_absolute_difference_in_changes_between_members_as_percent_of_their_mean_size": 22.5}, "rev-vdW-DF2 against r²SCAN+rVV10": {"on_each_member's_sign": {"agree": 36, "disagree": 0}, "on_each_pair's_order": {"agree": 553, "disagree": 20, "too_close_to_tell": 57}, "mean_difference": 0.0114, "mean_absolute_difference_as_percent_of_the_mean_size": 12.1, "mean_absolute_difference_in_changes_between_members_as_percent_of_their_mean_size": 28.9}, "RPBE against r²SCAN+rVV10": {"on_each_member's_sign": {"agree": 31, "disagree": 3}, "on_each_pair's_order": {"agree": 548, "disagree": 16, "too_close_to_tell": 66}, "mean_difference": -0.764, "mean_absolute_difference_as_percent_of_the_mean_size": 41.5, "mean_absolute_difference_in_changes_between_members_as_percent_of_their_mean_size": 20.8}}}]}